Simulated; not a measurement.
{"formula": "Ba2ThTcO6", "space_group": "Fm-3m", "property": "Bader charges", "method": {"name": "r²SCAN, with Bader's analysis of the density", "program": "our DFT code", "known_error": "In our tests on over 100 crystals, our DFT code's and VASP's mean charges of an element differed by 0.01 e in the median, and by about 0.3 e at most, in perchlorates, where our DFT code's match a calculation with all the electrons."}, "notes": ["A Bader charge is not an oxidation state: in a salt it's usually smaller, and in an alloy it also counts how the atoms share the space.", "Our own script averages the atoms' charges, and gives any maximum of the density on a bond between two like atoms of a non-metal or metalloid to those atoms.", "The values leave out spin–orbit coupling.", "The remaining notes are on the crystal's structure and ground state.", "r²SCAN can choose the wrong magnetic order, or give one to a crystal that really has none."], "caution": "The crystal's structure or ground state is in some doubt; see the notes after the results.", "structure": {"cell": {"a": 8.585}, "sites": [["Ba", "8c", 0.25, 0.25, 0.25], ["Th", "4a", 0, 0, 0], ["Tc", "4b", 0.5, 0.5, 0.5], ["O", "24e", 0.265, 0, 0]], "relaxed_in": "r²SCAN", "starting_structure": "a calculated one from the Alexandria database"}, "values": {"mean_charges_e": {"Ba": 1.58, "Th": 2.63, "Tc": 2.13, "O": -1.32}, "mean_basin_volumes_Å3": {"Ba": 23.7, "Th": 16.9, "Tc": 10.5, "O": 13.9}}, "ground_state": {"method": "r²SCAN", "program": "our DFT code", "energy_above_hull_meV_per_atom": 55, "magnetic_order": "antiferromagnetic"}, "notes_on_the_results": {"notes": ["The remaining notes are on the crystal's structure and ground state.", "Without a U, the gap in r²SCAN of a compound with moments on an open d shell can be several times too narrow."]}, "run_times": {"this_property": ["Our DFT code, r²SCAN single point with Bader charges (20 atoms, 108 k-points, spin-polarised): 72 s on 4 vCPUs (Intel Xeon)."]}}